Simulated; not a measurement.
{"formula": "Sc2Pt5Si3", "space_group": "Cmc2_1", "property": "plasma frequency and Fermi velocity", "method": {"name": "r²SCAN", "program": "The DFT code and BoltzTraP2 26.3.1", "known_error": "In our tests on 28 metals, its plasma frequencies missed the measured ones by 13% in the median and were mostly too high, most of all in the magnets Fe and FeSn, at 1.7 and 2.6 times the measured."}, "notes": ["BoltzTraP2 interpolated the bands from 2099 irreducible k-points. The sums over the Fermi surface are at 300 K, without spin–orbit coupling. The plasma frequency is Drude's, unscreened. All electrons are taken to have one mean free path λ, which isn't calculated. Correlations that make electrons heavier are left out."], "values": {"plasma_frequency_eV": 3.17, "rms_fermi_velocity_1e5_m_per_s": 4.04, "resistivity_times_mean_free_path_1e-16_ohm_m2": 20.6, "lowest_plasma_frequency_eV": 1.76, "highest_plasma_frequency_eV": 4.33, "resistivity_times_mean_free_path_along_best_axis_1e-16_ohm_m2": 10.9, "resistivity_times_mean_free_path_along_worst_axis_1e-16_ohm_m2": 61.7}, "structure": {"cell": {"a": 4.157, "b": 22.824, "c": 6.66}, "sites": [["Sc", "4a", 0, 0.0201, 0], ["Sc", "4a", 0, 0.3257, 0.0202], ["Pt", "4a", 0, 0.1064, 0.3083], ["Pt", "4a", 0, 0.1918, 0.8571], ["Pt", "4a", 0, 0.2263, 0.2742], ["Pt", "4a", 0, 0.3774, 0.5288], ["Pt", "4a", 0, 0.4509, 0.1971], ["Si", "4a", 0, 0.102, 0.6744], ["Si", "4a", 0, 0.2726, 0.5883], ["Si", "4a", 0, 0.4482, 0.8054]], "relaxed_in": "r²SCAN", "starting_structure": "a calculated one from the Alexandria database"}, "ground_state": {"method": "r²SCAN", "program": "dft", "energy_above_hull_meV_per_atom": 76, "magnetic_order": "none"}, "notes_on_the_results": {"notes": ["The plasma frequency is 4.33 eV along a, 2.86 along c and 1.76 along b, with a root mean square of 3.17. On their own k-mesh, these sums have 0.37 states per eV and atom at the Fermi level.", "The resistivity times λ is 10.9 × 10⁻¹⁶ Ω m² along a, 26.4 along c and 61.7 along b, with a harmonic mean of 20.6."]}, "run_times": {"this_property": ["r²SCAN single point with band energies, 12 runs (20 atoms, 144 k-points): from 31 s (bands at 62 k-points) to 7.7 min (bands at 700 k-points) on 16 vCPUs, summing to 26 min.", "BoltzTraP2, band interpolation and Boltzmann transport, 5 runs (20 atoms, 10 bands): from 3 s (62 irreducible k-points) to 21 s (2,099 irreducible k-points) on 4 vCPUs (Intel Xeon), summing to 36 s.", "Together these used 7.0 vCPU-hours."]}}